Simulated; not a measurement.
{"title": "The resistivity that dilute In adds to RuAl", "method": "Plane-wave PAW DFT in our DFT code, at 570 eV with a Fermi–Dirac smearing of 0.1 eV. In a small cell of 64 sites, r²SCAN relaxed each defect from one or more shaken starts with no symmetry, and the lowest end was searched for lower electronic and magnetic states in each functional but LAK, which is run without spin, and only where r²SCAN finds no moment. A moment that gains under 0.01 eV is dropped. That form, and up to two within 0.2 eV of it, were then relaxed with their symmetry held in a large cell of 216 sites at the crystal's own lattice, which chose between them. The resistivity is that of a lone defect in the infinite metal, to all orders in the large cell's self-consistent potential (on 4×4×4 k-points), and is averaged over its equivalent sites and orientations. One at.% is one defect for each 100 of the crystal's atoms. PBEsol, RPBE and LAK take the same structure, scaled to their own volume of the crystal. It's the cold, dilute limit, with no phonons, clusters or Kondo effect, and with no spin–orbit coupling unless that is named.", "our tests": "In our r²SCAN tests on about ten symmetric defects in six good metals, a denser mesh or a smearing of 0.04 eV changed the resistivity by at most 2%, and a cell of half the size by at most 4% (or 5% for one very weak scatterer). On 28 impurities' places, about twice as many fresh starts of the same kinds found nothing lower by more than about 0.01 eV, but other kinds of start often did. The functionals' spread is no bound on the error. Where H, B, C, N, O, F, P, S, Cl or Ar stands for a host atom, it was also searched from farther off that site. That found a lower form or pair at about one site in five, as their records say. Other guests had that search only in a few roomy hosts. About 600 of the searched sites also had a wider search in VASP, which led to a still lower form or pair at about 4% of them, so some of the rest probably have one too.", "lab check": "This method passed its lab check on elemental metals. The main method differed from the measured residual resistivities of 67 solutes and vacancies, in 12 elemental metals, by 30% on average, where our limit for passing is 35%. The 6 vacancies were off by a factor of 1.6 on average (5 too high), and the 12 solutes in cobalt by a factor of 1.6 on average (11 too low). The worst was a magnetic solute, too low by a factor of 4.9 in r²SCAN, but within a quarter in three other functionals. The main method differed from 6 less certain values, among them Ru's only two, by a factor of 2.3 on average. We found no measurement for Rh, Ir or a compound.", "host": {"formula": "RuAl", "structure": "CsCl type", "space group": "Pm-3m (221)", "a, b and c in r²SCAN, Å": [2.984, 2.984, 2.984]}, "defects": [{"defect": "In on the Ru site", "the added resistivity in the dilute limit, in µΩ·cm per at.%, as a mean over directions": {"r²SCAN": 6.0, "PBEsol": 6.01, "RPBE": 6.17, "LAK": 6.13}, "the methods' range, as % of their mean": 3, "that resistivity from the small cell, in r²SCAN": {"relaxed": 5.34, "with the host's atoms left on their sites": 6.68}, "the relaxed defect, in r²SCAN": {"nearest atoms' distances from it, Å (and those of their sites in the perfect crystal)": ["8 Al at 2.77 (2.58)", "6 Ru at 2.90 (2.98)"], "largest move of a host atom, Å": 0.19, "swelling of the crystal at a fixed number of sites, Å³, from the stress": 8.0, "Bader charge, e": -0.3, "host atoms' median Bader charges, e": {"Ru": -2.12, "Al": 2.12}}, "search": {"starts": 1}}, {"defect": "In on the Al site", "the added resistivity in the dilute limit, in µΩ·cm per at.%, as a mean over directions": {"r²SCAN": 0.722, "PBEsol": 0.74, "RPBE": 0.665, "LAK": 0.672}, "the methods' range, as % of their mean": 11, "that resistivity from the small cell, in r²SCAN": {"relaxed": 0.665, "with the host's atoms left on their sites": 1.07}, "the relaxed defect, in r²SCAN": {"nearest atoms' distances from it, Å (and those of their sites in the perfect crystal)": ["8 Ru at 2.65 (2.58)", "6 Al at 3.00 (2.98)"], "largest move of a host atom, Å": 0.07, "swelling of the crystal at a fixed number of sites, Å³, from the stress": 7.1, "Bader charge, e": 0.53, "host atoms' median Bader charges, e": {"Ru": -2.11, "Al": 2.12}}, "search": {"starts": 1}}], "where it sits": {"about": "Each place's energy over the lowest one's, in eV, with any host atom that it replaces returned to the crystal. Vibrations are left out, and this doesn't say how much dissolves. The energies depend on the host's chemical potentials, and are given at the two outer bounds, where one of its own point defects costs nothing. A compound that forms a second phase first can stop an eV or more short of either. A functional is left out if those defects lack it, or if in it they would form by themselves. A place that is lowest at both bounds is lowest at any composition, and otherwise these don't settle it.", "at the bound that is rich in Ru": {"on the Ru site": {"r²SCAN": 0.79, "PBEsol": 1.19, "RPBE": 1.05}, "on the Al site": {"r²SCAN": 0.0, "PBEsol": 0.0, "RPBE": 0.0}}, "at the bound that is rich in Al": {"on the Ru site": {"r²SCAN": 0.0, "PBEsol": 0.0, "RPBE": 0.0}, "on the Al site": {"r²SCAN": 1.11, "PBEsol": 1.08, "RPBE": 1.03}}, "halfway between those": {"on the Ru site": {"r²SCAN": 0.0, "PBEsol": 0.06, "RPBE": 0.01}, "on the Al site": {"r²SCAN": 0.16, "PBEsol": 0.0, "RPBE": 0.0}}}, "series": ["The resistivity of In in place of an atom in conductors for wiring", "The resistivity of foreign atoms on the Ru site of RuAl", "The resistivity of foreign atoms on the Al site of RuAl"], "structures, in r²SCAN": {"crystal": {"primitive vectors, Å": [[2.9836, 0.0, 0.0], [0.0, 2.9836, 0.0], [0.0, 0.0, 2.9836]], "atoms, Å": ["Ru 0 0 0", "Al 1.4918 1.4918 1.4918"], "supercell, in primitive vectors": [[3, 3, 3], [-3, 3, -3], [-3, -3, 3]]}, "In on the Ru site": {"place in the crystal, Å": [0.0, 0.0, 0.0], "nearest atoms, from there": ["In 0 0 0", "Al 1.6 -1.6 -1.6", "Al -1.6 1.6 1.6", "Al 1.6 1.6 1.6", "Al 1.6 1.6 -1.6", "Al 1.6 -1.6 1.6", "Al -1.6 -1.6 -1.6", "Al -1.6 -1.6 1.6", "Al -1.6 1.6 -1.6", "Ru 2.902 0 0", "Ru -2.902 0 0", "Ru 0 0 2.902", "Ru 0 0 -2.902", "Ru 0 2.902 0", "Ru 0 -2.902 0", "Ru 0 2.996 -2.996", "Ru 0 -2.996 2.996", "Ru 0 -2.996 -2.996", "Ru 2.996 2.996 0", "Ru 2.996 -2.996 0", "Ru 2.996 0 2.996", "Ru 2.996 0 -2.996", "Ru -2.996 0 2.996", "Ru -2.996 2.996 0", "Ru 0 2.996 2.996", "Ru -2.996 -2.996 0", "Ru -2.996 0 -2.996"]}, "In on the Al site": {"place in the crystal, Å": [1.492, 1.492, 1.492], "nearest atoms, from there": ["In 0 0 0", "Ru 1.53 -1.53 -1.53", "Ru 1.53 1.53 -1.53", "Ru 1.53 -1.53 1.53", "Ru -1.53 -1.53 -1.53", "Ru -1.53 -1.53 1.53", "Ru -1.53 1.53 -1.53", "Ru -1.53 1.53 1.53", "Ru 1.53 1.53 1.53", "Al 3.004 0 0", "Al -3.004 0 0", "Al 0 0 3.004", "Al 0 0 -3.004", "Al 0 3.004 0", "Al 0 -3.004 0", "Al 0 2.995 -2.995", "Al 0 -2.995 2.995", "Al 0 -2.995 -2.995", "Al 2.995 2.995 0", "Al 2.995 -2.995 0", "Al 2.995 0 2.995", "Al 2.995 0 -2.995", "Al -2.995 0 2.995", "Al -2.995 2.995 0", "Al 0 2.995 2.995", "Al -2.995 -2.995 0", "Al -2.995 0 -2.995"]}}, "run_times": ["r²SCAN relaxation of the perfect crystal in our DFT code (2 atoms): 7 s on 8 vCPUs (AMD EPYC).", "r²SCAN relaxations from several starts, without symmetry, in our DFT code, 2 runs (64 atoms): 479 to 1,018 s each on 16 vCPUs (Intel Xeon, Intel Xeon 6975P-C).", "r²SCAN search for lower electronic states in our DFT code, 2 runs (64 atoms): 172 to 293 s each on 16 vCPUs (AMD EPYC 9R45, Intel Xeon).", "PBEsol stresses of the perfect crystal, for its volume, in our DFT code (2 atoms): 9 s on 8 vCPUs (AMD EPYC).", "PBEsol search for lower electronic states in our DFT code, 2 runs (64 atoms): 111 to 130 s each on 16 vCPUs (Intel Xeon, Intel Xeon 6975P-C).", "RPBE stresses of the perfect crystal, for its volume, in our DFT code (2 atoms): 11 s on 8 vCPUs (AMD EPYC).", "RPBE search for lower electronic states in our DFT code, 2 runs (64 atoms): 80 to 118 s each on 16 vCPUs (AMD EPYC, Intel Xeon).", "r²SCAN relaxation in our DFT code, 2 runs (216 atoms): 91 to 114 s each on 16 vCPUs (Intel Xeon, Intel Xeon 6975P-C).", "r²SCAN residual resistivity in our DFT code, 6 runs (64 to 216 atoms): 28 to 338 s each on 16 vCPUs (AMD EPYC, Intel Xeon, Intel Xeon 6975P-C).", "PBEsol residual resistivity in our DFT code, 2 runs (216 atoms): 420 to 514 s each on 16 vCPUs (AMD EPYC 9755, Intel Xeon).", "RPBE residual resistivity in our DFT code, 2 runs (216 atoms): 281 to 545 s each on 16 vCPUs (Intel Xeon).", "LAK stresses of the perfect crystal, for its volume, in our DFT code (2 atoms): 10 s on 8 vCPUs (AMD EPYC).", "LAK residual resistivity in our DFT code, 2 runs (216 atoms): 203 to 319 s each on 16 vCPUs (AMD EPYC, Intel Xeon).", "r²SCAN single point on the perfect supercell in our DFT code, 2 runs (64 to 216 atoms): 7 to 30 s each on 16 vCPUs (AMD EPYC).", "PBEsol single point on the perfect supercell in our DFT code (216 atoms): 22 s on 16 vCPUs (AMD EPYC).", "RPBE single point on the perfect supercell in our DFT code (216 atoms): 27 s on 16 vCPUs (AMD EPYC).", "r²SCAN stresses of the perfect crystal, for its volume, in our DFT code (2 atoms): 10 s on 8 vCPUs (AMD EPYC)."]}